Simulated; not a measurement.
{"formula": "Ta0.5Nb0.5", "space_group": "Im-3m", "property": "random alloy", "of": {"alloy": "Ta1-xNbx", "x": 0.5}, "method": {"name": "r²SCAN on a special quasirandom cell of 60 atoms, at 0 K and without the entropy of mixing", "program": "The DFT code, and icet 4.0 for the arrangement", "known_error": "In our tests on six alloys of two metals, the mixing energy missed the measured or fitted one by 17 meV per atom on average, and by 48 in Cu–Au."}, "notes": ["Neither end member was found to have moments, and the cell was calculated without spin.", "The distances are means over each shared site's 8 nearest atoms.", "The formation energy is relative to bcc Ta and bcc Nb."], "values": {"mixing_energy_meV_per_atom": -3.1, "interaction_parameter_eV_per_shared_site": -0.013, "formation_energy_eV_per_atom": -0.003, "density_g_per_cm3": 12.6, "volume_Å3_per_atom": 18.04, "volume_above_vegards_law_percent": 0.1, "mean_nearest_neighbour_distances_Å": {"Ta–Ta": 2.87, "Ta–Nb": 2.86, "Nb–Nb": 2.85}}, "structure": {"cell": {"a": 3.305}, "sites": [[{"Ta": 0.5, "Nb": 0.5}, "2a", 0, 0, 0]], "relaxed_in": "r²SCAN", "starting_structure": "one between the relaxed Ta and Nb, both begun in the structure of Ta, which is a measured one from the Crystallography Open Database"}, "ground_state": {"method": "r²SCAN", "program": "dft", "energy_above_hull_meV_per_atom": 2}, "notes_on_the_results": {"notes": ["Among measured and predicted phases the hull is of Ta2Nb3 (C2/m) and Ta (P-42_1m), and lies 5 meV per atom below the end members in this structure, from which the mixing energy is taken.", "The mixing energy takes the end members on the cell's own k-points, and would be −2.4 meV per atom with them on their usual meshes. In our tests on small cells of metals, the k-points left errors of up to 4 meV per atom in the mixing energy.", "The structure is the supercell's average, in Ta's symmetry, and the atoms lie up to 0.05 Å from its sites. A learned potential took the relaxation's first steps, and DFT finished it.", "Another structure of this formula, one from the Materials Project in space group Cmmm, lies 6 meV per atom above the crystal."]}, "run_times": {"this_property": ["r²SCAN single point, 16 runs: from 1 s (1 atom, 15×15×15 k-mesh, light settings) to 17 s (1 atom, 4,800 k-points) on 4 vCPUs, summing to 79 s.", "r²SCAN single point (60 atoms, 80 k-points): 7.4 min on 16 vCPUs (AMD EPYC).", "r²SCAN relaxation, 4 runs (1 atom): from 5 s (17×17×17 k-mesh, 4 steps) to 11 s (23×23×23 k-mesh, 4 steps) on 4 vCPUs, summing to 28 s.", "r²SCAN relaxation (60 atoms, 48 k-points, 5 steps): 34 min on 16 vCPUs (AMD EPYC).", "r²SCAN single point with band energies, 2 runs (1 atom, 14×14×14 k-mesh, bands at 376 k-points): 2 to 3 s each on 4 vCPUs (Intel Xeon).", "r²SCAN single point with density of states (1 atom, 20×20×20 k-mesh): 2 s on 4 vCPUs (Intel Xeon).", "r²SCAN+SOC single point with density of states (1 atom, 20×20×20 k-mesh): 8 s on 4 vCPUs (Intel Xeon).", "The learned potential PET-MAD, first guess at the structure, which DFT may not use (1 atom): 15 s on 4 vCPUs (AMD EPYC).", "The learned potential PET-MAD, relaxations of the shaken end members, with the choice of their supercell (60 atoms): 53 s on 4 vCPUs (AMD EPYC).", "icet and the learned potential PET-MAD, search for a special quasirandom structure, and its relaxation to start DFT from (60 atoms): 39 s on 4 vCPUs (AMD EPYC).", "Together these used 11 vCPU-hours.", "Of these, the runs added for a random alloy's supercell used 11 vCPU-hours.", "Its runs, timed or not, include those on its pure end members."]}}